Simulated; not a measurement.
{"formula": "Ru", "space_group": "P6_3/mmc", "property": "sound speeds, the Debye temperature, and rough estimates of the thermal conductivity", "method": {"name": "Christoffel's equation for sound, starting from the crystal as relaxed in MS2", "program": "VASP 6.6.1", "run_in": "MS2", "by_quantity": ["Debye temperature, longitudinal speed of sound, transverse speed of sound: MS2, from the elastic constants"], "in_general": "The elastic constants, from strained cells in the ground state's own method, give the speeds and the Debye temperature. Cahill's model gives the conductivity of a glass, and Slack's formula a rough one for the crystal, with no scattering calculated and the anharmonicity guessed from Poisson's ratio. In our test on 51 measured crystals, with r²SCAN's elastic constants, Slack's was typically off by a factor of 2.6, either way. The ground state's own program gives the stresses. Our own scripts fit the elastic constants to them, and apply the published formulas."}, "values": {"longitudinal_sound_speed_of_a_polycrystal_in_km/s": 7.15, "shear_sound_speed_of_a_polycrystal_in_km/s": 4.17, "Debye_mean_of_the_sound_speeds_in_km/s": 4.62, "highest_sound_speed_in_any_direction_in_km/s": 7.55, "lowest_sound_speed_in_any_direction_in_km/s": 4.06, "acoustic_impedance_of_a_polycrystal_in_MRayl": 89.8, "Debye_temperature_from_the_elastic_constants_in_K": 580, "least_lattice_thermal_conductivity_at_300_K_by_Cahill's_model_in_W/(m_K)": 1.23, "lattice_thermal_conductivity_at_300_K_by_Slack's_formula_in_W/(m_K)": null}, "structure": {"cell": {"a": 2.695, "c": 4.249}, "sites": [["Ru", "2c", "1/3", "2/3", 0.25]], "relaxed_in": "MS2", "starting_structure": "a measured one from the Crystallography Open Database"}, "notes_on_the_results": {"notes": ["Sound, from the elastic constants by VASP's MS2: in a polycrystal 7.15 km/s lengthwise and 4.17 in shear, from a bulk modulus of 351 GPa, a shear modulus of 218 GPa and a density of 12.56 g/cm³. Its acoustic impedance is 89.8 MRayl.", "The three waves' speeds in km/s are 7.11, 4.13 and 4.06 along a; 7.55, 4.06 and 4.06 along c. Over all directions they range from 4.06 to 7.55.", "Debye temperature: 580 K, from a mean speed of 4.62 km/s, which is over the single crystal's directions and weights the slowest waves most.", "Cahill's model gives 1.23 W/(m K) at 300 K for the conductivity that its lattice would have as a glass, which is roughly the least that it could have.", "In MS2 it is a metal, whose electrons carry and scatter heat, so Slack's estimate is left out."]}, "run_times": {"this_calculation": ["The learned potential PET-OMat, finite-difference Hessian to precondition DFT's relaxation, 4 runs (2 atoms): 1 to 11 s each on 4 vCPUs (AMD EPYC), summing to 24 s.", "VASP, MS2 relaxation in a fixed cell for the elastic constants, 2 runs (2 atoms, 17,100 k-points, 1 step): 95 s each on 16 vCPUs (AMD EPYC).", "VASP, MS2 relaxation in a fixed cell for the elastic constants, 2 runs (2 atoms, 17,100 k-points, 2 steps): 8.3 to 9.5 min each on 32 vCPUs (Intel Xeon).", "Together these used 10 vCPU-hours."]}}